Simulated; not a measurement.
{"formula": "Co2FeAl", "space_group": "Fm-3m", "property": "thermal expansion", "method": {"name": "the quasi-harmonic approximation to first order (Grüneisen's relation), by finite displacements in r²SCAN", "program": "The DFT code for the forces and stresses, with our own scripts for the phonons and their sums", "known_error": "In our test of r²SCAN on 24 metals, mostly elements, the mean coefficient near 300 K was typically 10% from the measured one, and nine in ten were within 27%."}, "notes": ["The phonons are frozen waves at 3 special wavevectors, in supercells of up to 16 atoms, with the crystal pulled and pushed by up to 0.8%.", "The modes and the stiffness are kept as at 0 K, so above 300 K a real crystal's coefficient usually rises further than these do.", "The full quasi-harmonic approximation, which lets the crystal soften as it swells, is no surer than the first order. Here it takes each frequency as a straight line in the strain, which raised its value by 1 to 8% in our test on seven cubic crystals.", "In our test, a finer set of wavevectors typically moved the Grüneisen parameter of a group of modes by under 0.1, but by up to 0.4, and its mean frequency by up to 6%.", "Left out are defects, melting and other changes of phase, and any anharmonicity beyond the modes' shift with strain.", "The spins are held in their order of 0 K at every temperature, so the change of volume as that order is lost, as in Invar, is left out too, as is their heat capacity.", "In our test the first-order coefficient in plain r²SCAN was 15% too low for Ti, and 11% for Cu.", "In our test of r²SCAN on magnetic metals, the mean coefficient was 1% too high for Fe, 18% too high for Co, 19% too low for Ni (against values from memory), and 2.4 times the measured one for Cr, which is near its Néel point.", "The electrons are smeared by 0.25 eV, which weakens any anomaly that comes from the Fermi surface.", "A mean coefficient is over the directions, and at one temperature unless a range is named. The bulk moduli are Reuss's bound. Those at 0 and 300 K are the static lattice's at those temperatures' volumes, so they have only the softening that comes from swelling. The modes are grouped by frequency, and their Grüneisen parameters are weighted by heat capacity. Those, the thermal pressures and any compliances are at the volume of 0 K with zero-point motion, and the mean coefficient is the thermal pressure over three times the modulus there.", "The remaining notes are on the crystal's structure and ground state.", "r²SCAN can give a metal moments that are too large, or that the real one lacks, and can choose the wrong order."], "structure": {"cell": {"a": 5.659}, "sites": [["Co", "8c", 0.25, 0.25, 0.25], ["Fe", "4a", 0, 0, 0], ["Al", "4b", 0.5, 0.5, 0.5]], "relaxed_in": "r²SCAN", "starting_structure": "a calculated one from the Materials Project"}, "values": {"mean_linear_expansion_at_300_K_1e-6_per_K": 9.2, "mean_linear_expansion_by_temperature_1e-6_per_K": {"100 K": 4.0, "200 K": 7.9, "300 K": 9.2, "400 K": 9.9, "500 K": 10.2, "700 K": 10.7, "1000 K": 11.1, "1300 K": 11.4}, "mean_linear_expansion_from_300_to_1000_K_1e-6_per_K": 10.5, "fully_quasi_harmonic_expansion_at_300_K_1e-6_per_K": 9.6, "electrons_part_of_expansion_1e-6_per_K": 0.3, "mean_gruneisen_parameter_at_300_K": 1.66, "mean_frequency_by_third_of_the_modes_cm-1": {"lowest": 177, "middle": 241, "highest": 342}, "gruneisen_parameter_by_third_of_the_modes": {"lowest": 1.4, "middle": 1.7, "highest": 1.8}, "part_of_mean_expansion_by_third_of_the_modes_1e-6_per_K": {"lowest": 2.8, "middle": 3.2, "highest": 2.9}, "thermal_pressure_at_300_K_MPa_per_K": 5.3, "zero_point_swelling_percent_of_volume": 0.57, "volume_at_300_K_Å3_per_atom": 11.44, "density_at_300_K_g_per_cm3": 7.28, "static_bulk_modulus_GPa": 198, "bulk_modulus_at_0_K_GPa": 193, "bulk_modulus_at_300_K_GPa": 189, "heat_capacity_at_constant_pressure_at_300_K_J_per_K_mol_atoms": 22.4, "specific_heat_at_300_K_J_per_g_K": 0.447, "electrons_part_of_heat_capacity_J_per_K_mol_atoms": 0.2}, "ground_state": {"method": "r²SCAN", "program": "dft", "energy_above_hull_meV_per_atom": 0, "magnetic_order": "ferromagnetic"}, "notes_on_the_results": {"notes": ["The wavevectors were chosen by the learned potential PET-OMat, which gives 9.2 × 10⁻⁶/K for the mean coefficient, on a structure that the potential relaxed and DFT didn't. In our tests such a set typically missed a denser one's mean coefficient by 1%, and one time in ten by 4%.", "No mode at these wavevectors has a negative Grüneisen parameter.", "In DFT the crystal passes our test of stability at the wavevectors that give these numbers, near the volume that zero-point motion gives it. It is stable throughout the zone in the learned potential PET-OMat, on a structure that the potential relaxed and DFT didn't.", "A separate calculation of its harmonic spectrum, by frozen waves, found no imaginary mode at its own wavevectors."]}, "run_times": {"this_property": ["The learned potential PET-OMat, relaxation, and quasi-harmonic phonons in supercells (4-atom unit cell): 43 s on 4 vCPUs (AMD EPYC).", "r²SCAN single point, 6 runs (4 atoms, 14×14×14 k-mesh, spin-polarised): 8 to 15 s each on 4 vCPUs (AMD EPYC), summing to 68 s.", "r²SCAN single point, 10 runs (16 atoms, spin-polarised): from 49 s (128 k-points) to 2.7 min (160 k-points) on 16 vCPUs, summing to 14 min.", "Together these used 3.9 vCPU-hours."]}}